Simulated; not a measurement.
{"title": "the first reaction of F• near the C–Si back bond of (*Si)₂CF₂, on Si(100)-(2×1), with one F on each dimer atom (after 1 F₂)", "sort": "an etchant's first reaction at a bond", "process": "chemical etching, by neutral molecules or atoms in a vacuum, with no ions, light or solvent", "equation": "the surface + F(g) → F (on its neighbour Si41), with the surface's Si37–Si41 parted", "notation": "A star marks an atom that is bound to the rest of the solid, a dot a dangling bond, and (g) one molecule or atom in the gas.", "surface": "Si(100)-(2×1), with one F on each dimer atom. C took the place of the reacting Si atom. The surface had already been through (*Si)₂(*SiF)CF + F₂(g) → (*Si)₂CF₂ + *SiF₂. Each earlier step gave the lowest such product that a search found, whatever its barrier.", "molecules": ["F, fluorine atom"], "method": {"slab": "The slab was cut from the bulk crystal, with 7 atomic layers and an H-capped back. The lowest 2 layers and their H are held. For this record DFT relaxed all but the 32 held atoms of the slab's 82 (Si₅₅CH₁₆F₁₀), in a periodic cell of 10.87 by 10.87 Å at 90° (1.18 nm²) that is 25 Å high.", "dft": "Plane-wave PAW DFT, with a cutoff of 570 eV (around which the plane waves fade out), a 2×2 mesh of k-points shifted from Γ by 0.5 and 0.5 of a step, Gaussian smearing of 0.01 eV and a dipole correction. Each gas is one molecule in a box, at the same cutoff. Structures were converged on r²SCAN+rVV10's own forces, to 0.03 eV/Å unless a doubt says otherwise, by our optimiser, in which a learned potential only chooses the next point. Each energy is then a single point with a search for lower electronic states, magnetic ones included. The values in HSE06-D3(BJ), rev-vdW-DF2 and RPBE are such single points on r²SCAN+rVV10's structures, and not those methods' own minima or saddles. RPBE has no dispersion term, so can put a state that dispersion binds, as it does a large adsorbed molecule, far too high.", "search": "Paths were searched with the potential PET-MAD (PET-MAD-S 1.6, learned from r²SCAN without spin), with D3(BJ) added. From 3 choices of reacting atoms it relaxed 80 poses with the bonds half made, tried to climb from 8 of them to saddles, and drove the bonds from 10 other starts, and found 7 paths, repeats included. The choices were of these sorts: at the reacting atom; at its neighbour. 2 of the lowest paths were then tried in DFT. The record gives one that runs downhill from the gas if there is one, and otherwise the lowest, preferring those without side reactions. Each saddle has a negative curvature in DFT, and was followed down on both sides. A lower path, or another reaction altogether, may exist. Any barrier between the gas and the path's start wasn't searched for in DFT. Beside those counts, a second search from 26 new starts, with another learned potential, offered DFT one further path. The path that is given came from it. Paths that begin after some other reaction were refused. That was so for 9 of the first search's tries, so another reaction may come first.", "zero_point_terms": "They are harmonic, from the vibrations of 7 atoms at and around the reacting bonds, with all the others held.", "warnings": "The optimiser's points go through the program's interface for dynamics, which can warn of a trajectory's energy whenever the search jumps to an unrelated structure. A real change of electronic state at a given structure shows against its single point, and is then listed as a doubt."}, "known_errors": ["For five abstractions of H from silanes and germane by H or Br atoms in the gas, whose measured activation energies are 0.03 to 0.22 eV, r²SCAN+rVV10 and HSE06-D3(BJ) gave no barrier, and CCSD(T) on r²SCAN+rVV10's paths was 67% too low, so all missed our mark. The highest step of one atom's removal didn't predict the measured activation energies of eight whole etches of Si and SiO₂, and missed our mark. Three of those, all by halogens or their atoms, had a stage for which no path to a stable product was found, and the other five were off by 0.8 eV on average (about 80%).", "In a random 44 steps with a whole barrier, a harder search from another seed moved that by a mean 0.04 eV (3%), and lowered no highest saddle by over 0.05 eV, but in two it found only a barrier 0.3 or 0.5 eV (5 or 48%) higher. Of eight with a partial or stray path, it lowered one by 1.05 eV (75% of those barriers' mean). Of 11 with no barrier, it gave a saddle in one. ", "Energies are electronic ones, extrapolated to no smearing, with no zero-point, thermal or entropy terms and no spin–orbit coupling. They hold for this slab and coverage, and the slab's size wasn't varied for this case.", "A surface that earlier steps prepared may not be in its lowest form. ", "Only this bond was searched, so the etchant may react more easily at another. "], "doubts": ["Semilocal DFT spreads an unpaired electron too widely, which usually lowers a radical's barriers, and can remove them.", "Some of these results are doubtful; see the notes after them."], "reacting_bonds": {"mechanism_searched": "A search for the cleavage of just this bond found no path from the whole etchant and surface. So this one asked only for the radical's binding to either of its atoms, and the equation tells what followed.", "how_the_search_began": "at its neighbour", "bonds_to_form": ["Si41–F83"]}, "outcome": "One saddle was found on the path. The etchant first binds elsewhere (Si46–F83), so the path starts from there.", "values": [{"quantity": "barrier, from where the etchant first binds", "definition": "The energy of the saddle less that of the path's start.", "eV": {"r²SCAN+rVV10": 0.58, "HSE06-D3(BJ)": 0.79, "rev-vdW-DF2": 0.34, "RPBE": 0.34}, "agreement": "The slab's 3 methods with dispersion span 0.45 eV, or 78% of r²SCAN+rVV10's value.", "zero_point_term_to_add_eV": {"r²SCAN+rVV10": -0.04}}, {"quantity": "saddle's energy from the gas", "definition": "The energy of the saddle less that of the reactants apart. It's negative where the saddle lies below the gas's level.", "eV": {"r²SCAN+rVV10": -2.74, "HSE06-D3(BJ)": -2.25, "rev-vdW-DF2": -3.13, "RPBE": -2.56}, "agreement": "The slab's 3 methods with dispersion agree on the sign, and span 0.88 eV, or 32% of r²SCAN+rVV10's value. RPBE, without dispersion, has the same sign as r²SCAN+rVV10.", "zero_point_term_to_add_eV": {"r²SCAN+rVV10": 0.01}}, {"quantity": "reverse barrier, for a part of the step", "definition": "The energy of the saddle less that of the path's end.", "eV": {"r²SCAN+rVV10": 0.61, "HSE06-D3(BJ)": 0.82, "rev-vdW-DF2": 0.36, "RPBE": 0.38}, "agreement": "The slab's 3 methods with dispersion span 0.46 eV, or 75% of r²SCAN+rVV10's value.", "zero_point_term_to_add_eV": {"r²SCAN+rVV10": -0.04}}, {"quantity": "reaction energy", "definition": "The energy of the path's end less that of the reactants apart. It's negative where the step releases energy. The product is the minimum in which this path ends, and may not be the lowest.", "eV": {"r²SCAN+rVV10": -3.35, "HSE06-D3(BJ)": -3.07, "rev-vdW-DF2": -3.5, "RPBE": -2.94}, "agreement": "The slab's 3 methods with dispersion agree on the sign, and span 0.43 eV, or 13% of r²SCAN+rVV10's value. RPBE, without dispersion, has the same sign as r²SCAN+rVV10.", "zero_point_term_to_add_eV": {"r²SCAN+rVV10": 0.05}}], "notes": ["In the potential, 6 of the 7 paths that were found reached the product with no saddle.", "HSE06-D3(BJ)'s values are less sure, since the program warned of the path's start and the path's end (dispersion reference change).", "rev-vdW-DF2's values are less sure, since the program warned of the path's start (changed spin)."], "states": {"about": "All of these are r²SCAN+rVV10's, unless a key names another method. An atom's number is its place in the cell, and a bonded neighbour is any atom within about 1.3 times the sum of the covalent radii, which at a saddle can be a mere contact. Energies count from the surface before the step, with any arriving gas far away. An imaginary wavenumber is from DFT's curvature along a direction that the optimiser's model gave, so its size is a lower limit. Bader's charges are left out where their basins were doubtful, and on a slab with covalent bonds between like atoms, where their signs can mislead. Löwdin's are on another scale, and are too positive by the electrons that their orbitals miss, as their mean shows. Atoms' moments are Hirshfeld's. A slab's gap and edges are those of the whole thin slab at its k-points, surface states and underside included, so they aren't the material's own. Those points omit Γ, so they can overstate even the slab's gap, and serve only to compare states. The dipole is the whole cell's, and is positive where its positive end is on top.", "in_order": [{"state": "the surface before the step", "is": "a minimum", "bonded_neighbours_Å": {"Si41": "C49 2.00, Si37 2.35, Si34 2.36, Si50 2.41"}, "loewdin_charges_e": {"Si41": 0.23, "mean of all atoms": 0.04}, "gap_eV": {"r²SCAN+rVV10": 1.44, "HSE06-D3(BJ)": 1.91}, "band_edges_from_the_vacuum_eV": {"r²SCAN+rVV10": {"highest_filled": -6.77, "lowest_empty": -5.33}, "HSE06-D3(BJ)": {"highest_filled": -7.16, "lowest_empty": -5.24}}, "dipole_e_Å": -1.01}, {"state": "the arriving gas", "is": "an atom of F", "bonded_neighbours_Å": {"F83": "none"}, "loewdin_charges_e": {"F83": 0.0, "mean of all atoms": 0.0}, "moments_muB": {"molecule": 1.0, "F83": 1.0}}, {"state": "the path's start", "is": "a minimum", "energy_eV": -3.32, "lengths_Å": {"Si41–F83": 3.0}, "bonded_neighbours_Å": {"Si41": "C49 2.00, Si37 2.35, Si34 2.37, Si50 2.41", "F83": "Si46 1.64"}, "loewdin_charges_e": {"Si41": 0.26, "F83": -0.47, "mean of all atoms": 0.04}, "moments_muB": {"cell": 1.0, "Si35": 0.39}, "gap_eV": {"r²SCAN+rVV10": 0.6, "HSE06-D3(BJ)": 0.92}, "dipole_e_Å": -1.14, "other_bonds_since_the_reactants": "Si46–F83 formed, and Si35–Si46 parted"}, {"state": "the saddle", "is": "a saddle", "energy_eV": -2.74, "lengths_Å": {"Si41–F83": 2.0}, "imaginary_wavenumber_per_cm": 291, "bonded_neighbours_Å": {"Si41": "F83 2.00, C49 2.01, Si34 2.37, Si50 2.42, Si37 2.61", "F83": "Si46 1.98, Si41 2.00"}, "loewdin_charges_e": {"Si41": 0.49, "F83": -0.47, "mean of all atoms": 0.04}, "gap_eV": {"r²SCAN+rVV10": 0.0, "HSE06-D3(BJ)": 0.0}, "dipole_e_Å": -1.15, "other_bonds_since_the_reactants": "Si46–F83 formed"}, {"state": "the path's end", "is": "a minimum", "energy_eV": -3.35, "lengths_Å": {"Si41–F83": 1.64}, "bonded_neighbours_Å": {"Si41": "F83 1.64, C49 2.02, Si34 2.37, Si50 2.45", "F83": "Si41 1.64"}, "loewdin_charges_e": {"Si41": 0.76, "F83": -0.47, "mean of all atoms": 0.04}, "moments_muB": {"cell": 1.0, "Si37": 0.38}, "gap_eV": {"r²SCAN+rVV10": 0.57, "HSE06-D3(BJ)": 0.9}, "dipole_e_Å": -1.13, "other_bonds_since_the_reactants": "Si37–Si41 parted"}]}, "structures": {"about": "Positions in Å of the reacting groups and the atoms that hold them, with the vacuum along +z. The minima and saddles are r²SCAN+rVV10's. The slab is periodic in its plane, so two bonded atoms may be printed a cell apart.", "the path's start": "Si34 2.67 8.20 12.43; Si37 5.39 5.38 12.28; Si41 3.98 6.66 13.67; Si46 1.66 9.32 14.31; C49 2.71 5.41 14.60; Si50 5.81 7.58 14.94; F83 2.65 8.68 15.45", "the saddle": "Si34 2.68 8.17 12.25; Si37 5.31 5.48 12.38; Si41 3.78 6.91 13.93; Si46 1.52 9.39 13.97; C49 2.66 5.42 14.70; Si50 5.84 7.62 14.99; F83 2.79 8.27 15.01", "the path's end": "Si34 2.69 8.15 12.41; Si37 5.43 5.40 12.31; Si41 3.66 6.99 14.23; Si46 1.29 9.59 13.68; C49 2.63 5.34 14.75; Si50 5.94 7.53 14.97; F83 3.08 7.96 15.41"}, "notes_on_the_results": {"doubts": ["By the path's start, Si35–Si46 parted too. The search didn't ask for that, and the energies include it.", "By the path's end, Si37–Si41 parted too. The search didn't ask for that, and the energies include it.", "A lower electronic state turned up at the path's start and the path's end, and was relaxed there. The path itself was followed in a higher one.", "Another proposed path, which might be lower, came to nothing in DFT. The etchant had already reacted where the path began.", "One of the potential's lowest adsorbed complexes reacted as DFT relaxed it, by this step or another, so there may be a way with no barrier.", "In the saddle the total moment doesn't fit the number of electrons, since levels are partly filled over the k-points. That is no true spin state of one reacting site."]}, "run_times": ["r²SCAN+rVV10 relaxation, with the learned potential PET-MAD choosing the steps, 14 runs (80 to 83 atoms): 41 to 2,599 s each on 16 vCPUs (AMD EPYC, Intel Xeon).", "r²SCAN+rVV10 single point, with a search for lower electronic states, 17 runs (80 to 83 atoms): 57 to 577 s each on 16 vCPUs (AMD EPYC, Intel Xeon, Intel Xeon 6975P-C).", "search for the lowest product with the learned potential PET-MAD and D3(BJ), 2 runs (82 to 83 atoms): 173 to 178 s each on 16 vCPUs (AMD EPYC, Intel Xeon).", "r²SCAN+rVV10 relaxation of a molecule in the DFT code, with the learned potential PET-MAD choosing the steps, 2 runs (1 to 2 atoms): 16 to 19 s each on 8 vCPUs (AMD EPYC).", "r²SCAN+rVV10 single point of a molecule in the DFT code, with a search for lower electronic states, 2 runs (1 to 2 atoms): 18 to 22 s each on 8 vCPUs (AMD EPYC).", "relaxations with the learned potential PET-MAD and D3(BJ) (82 atoms): 129 s on 8 vCPUs (AMD EPYC).", "search for the step's paths with the learned potential PET-MAD and D3(BJ), 2 runs (83 atoms): 1,011 to 2,685 s each on 16 vCPUs (AMD EPYC).", "starts for a second search with the learned potential PET-MAD and D3(BJ), 2 runs (83 atoms): 246 to 321 s each on 8 vCPUs (AMD EPYC).", "searches for saddles and their ends with a learned potential, and not DFT, 2 runs (83 atoms): 26 to 132 s each on one shared H100.", "single points on a second search's paths with the learned potential PET-MAD and D3(BJ), 2 runs (83 atoms): 39 to 101 s each on 4 vCPUs (AMD EPYC).", "r²SCAN+rVV10 search for saddles and their ends in the DFT code, with the learned potential PET-MAD choosing the steps, 2 runs (83 atoms): 2,356 to 3,363 s each on 16 vCPUs (AMD EPYC, Intel Xeon).", "rev-vdW-DF2 single point of a molecule in the DFT code, with a search for lower electronic states (1 atoms): 17 s on 8 vCPUs (AMD EPYC).", "RPBE single point of a molecule in the DFT code, with a search for lower electronic states (1 atoms): 8 s on 8 vCPUs (AMD EPYC).", "HSE06-D3(BJ) single point of a molecule in the DFT code, with a search for lower electronic states (1 atoms): 10 s on 8 vCPUs (AMD EPYC).", "rev-vdW-DF2 single point, with a search for lower electronic states, 2 runs (82 to 83 atoms): 85 to 113 s each on 16 vCPUs (Intel Xeon).", "RPBE single point, with a search for lower electronic states, 2 runs (82 to 83 atoms): 65 to 115 s each on 16 vCPUs (Intel Xeon, Intel Xeon 6975P-C).", "HSE06-D3(BJ) single point, with a search for lower electronic states, 2 runs (82 to 83 atoms): 17 to 19 s each on one H100.", "r²SCAN+rVV10 force constants by finite differences in the DFT code, 6 runs (82 to 83 atoms): 520 to 2,422 s each on 16 vCPUs (AMD EPYC 9755, Intel Xeon 6975P-C).", "r²SCAN+rVV10 force constants by finite differences in the DFT code (1 atoms): 24 s on 8 vCPUs (AMD EPYC).", "rev-vdW-DF2 single points on 3 structures in the DFT code, with a search for lower electronic states (83 atoms): 301 s on 16 vCPUs (Intel Xeon).", "RPBE single points on 3 structures in the DFT code, with a search for lower electronic states (83 atoms): 349 s on 16 vCPUs (AMD EPYC 9755).", "HSE06-D3(BJ) single points on 3 structures in the DFT code, with a search for lower electronic states (83 atoms): 52 s on one H100.", "search for open lines to the bond with the learned potential PET-MAD and D3(BJ) (83 atoms): 742 s on 16 vCPUs (AMD EPYC).", "r²SCAN+rVV10 search for a direct attack in the DFT code, with the learned potential PET-MAD choosing the steps, 5 runs (83 atoms): 1,097 to 4,204 s each on 16 vCPUs (AMD EPYC, Intel Xeon).", "search for an intact product with the learned potential PET-MAD and D3(BJ) (83 atoms): 361 s on 16 vCPUs (AMD EPYC)."]}